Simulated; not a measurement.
{"formula": "MnP4", "space_group": "C2/c", "property": "relaxed structure and formation energy", "method": {"name": "r²SCAN", "program": "dft", "known_error": "On magnetic metals in our tests, it missed measured formation enthalpies by 0.08 eV per atom and volumes by 2% on average. Its competing phases and elements may have used any of our builds. Put on one zero, their energies agreed within 0.13 meV per atom in nine of ten, but about one magnetic run in fifty ended in another state."}, "notes": ["A learned potential took the relaxation's first steps, and DFT finished it. No distortion of lower symmetry was looked for, except any that an order of spins or orbitals brings, so the crystal may be unstable against one.", "The hull is built from a list of measured and predicted phases of these elements, in the same method. Most of those were relaxed by a learned potential and then loosely by DFT, which in a few left the potential's cell as it was.", "In our tests the cohesive energies of 22 transition metals missed by 0.4 eV per atom on average, and a compound carries its elements' errors in proportion.", "The states at the Fermi level are averaged over about 0.1 eV.", "A label such as Mn1 counts that element's sites, in the structure's order.", "A crystal with this formula and space group has been made, but this one began from another, predicted structure, and needn't have the same arrangement of atoms.", "The formation energy is relative to antiferromagnetic δ-Mn (lower in r²SCAN than its usual form) and black P (measured enthalpies usually start from red P or else from white P, which lies higher).", "r²SCAN can give a metal moments that are too large, or that the real one lacks, and can choose the wrong order."], "caution": "Some of these results are doubtful; see the notes after them.", "structure": {"cell": {"a": 5.112, "b": 10.562, "c": 11.065, "beta": 92.86}, "sites": [["Mn", "4c", 0.25, 0.25, 0], ["Mn", "4e", 0, 0.5947, 0.25], ["P", "8f", 0.0478, 0.4078, 0.5448], ["P", "8f", 0.0577, 0.1009, 0.5249], ["P", "8f", 0.1958, 0.2493, 0.2111], ["P", "8f", 0.198, 0.0588, 0.7162]], "relaxed_in": "r²SCAN", "before_relaxation": {"source": "a calculated one from the Alexandria database", "space_group": "C2/c", "cell": {"a": 5.121, "b": 10.592, "c": 11.08, "beta": 92.91}, "sites": [["Mn", "4c", 0.25, 0.25, 0], ["Mn", "4e", 0, 0.5955, 0.25], ["P", "8f", 0.0471, 0.4076, 0.545], ["P", "8f", 0.0576, 0.1011, 0.5251], ["P", "8f", 0.1965, 0.2499, 0.2108], ["P", "8f", 0.1991, 0.0576, 0.7164]]}}, "values": {"formation_energy_eV_per_atom": -0.337, "energy_above_hull_meV_per_atom": 10, "cohesive_energy_eV_per_atom": 3.69, "band_gap_eV": 0.0, "states_at_fermi_level_per_eV_per_atom": 0.11, "unenhanced_sommerfeld_coefficient_mJ_per_K2_per_mol_of_atoms": 0.27, "density_g_per_cm3": 3.98, "volume_Å3_per_atom": 14.92, "magnetic_order": "ferromagnetic", "kind_of_order_is_decided_in_this_method": false, "net_moment_μB_per_formula_unit": 1.0, "dimensions_of_bonding": 3, "is_polar": false, "nearest_neighbours_Å": {"P–P": 2.19, "Mn–P": 2.23}, "neighbours": {"Mn1": "6 P (2 at 2.23, 2 at 2.29 and 2 at 2.37 Å) [MnP₆ octahedron, angles 84 to 96°]", "Mn2": "6 P (2 at 2.26, 2 at 2.28 and 2 at 2.30 Å) [MnP₆ octahedron, angles 86 to 95°]", "P1": "2 P at 2.20 and 2.23 Å and 2 Mn at 2.29 and 2.30 Å", "P2": "3 P (1 at 2.20, 1 at 2.25 and 1 at 2.27 Å) and 1 Mn at 2.23 Å", "P3": "2 P at 2.22 and 2.24 Å and 2 Mn at 2.28 and 2.37 Å", "P4": "3 P (1 at 2.19, 1 at 2.24 and 1 at 2.25 Å) and 1 Mn at 2.26 Å"}, "shortest_distances_of_other_pairs_Å": {"Mn–Mn": 3.41}, "lowest_mixture_of_other_formulas": [{"formula": "MnP3", "space_group": "Pnma", "share_of_atoms": 0.8, "formation_energy_eV_per_atom": -0.348, "structure_is_by_analogy": true}, {"formula": "P", "share_of_atoms": 0.2}], "energy_above_that_mixture_meV_per_atom": -59}, "measured": ["Measured on MnP4 (monoclinic 8-layer (8L), C2/c): band gap 0.28 eV (single crystal, thermal gap, twice the resistivity activation energy, resistivity vs temperature).", "Measured on MnP4 (monoclinic 8-layer (8L), C2/c): density 4.082 g/cm³ (298 K, X-ray density).", "Measured on MnP4 (P-1): volume 14.60 Å³/atom (diffraction).", "Measured on MnP4 (P-1): volume 14.61 Å³/atom (diffraction)."], "notes_on_the_results": {"notes": ["Through its 6 P, each Mn shares edges with 2 Mn.", "The crystal lies 10 meV per atom above another structure of this formula, a measured one (COD 2106585) in space group P-1. That structure has a formation energy of −0.348 eV per atom and 14.5 Å³ per atom, and is listed with 30 atoms in its primitive cell. On its own mesh of k-points, that structure's gap is 0.7 eV in r²SCAN (a full calculation, which looks between those k-points, may find it up to 1 eV narrower, or closed).", "The magnetic order is undecided, since the lowest states are too close to rank with confidence.", "It has no gap, as the valence and conduction bands overlap, by at least 0.23 eV."]}, "run_times": {"relaxation_and_ground_state": ["The learned potential PET-OMat, first guess at the structure, which DFT may not use (20 atoms): 12 s on 4 vCPUs (AMD EPYC).", "r²SCAN single point (20 atoms, 40 k-points, spin-polarised): 33 s on 4 vCPUs (Intel Xeon).", "r²SCAN single point, 22 runs: from 8 s (20 atoms, 160 k-points, light settings) to 54 s (40 atoms, 80 k-points, spin-polarised, light settings) on 16 vCPUs, summing to 8.9 min.", "r²SCAN relaxation, 2 runs (spin-polarised): 27 s (20 atoms, 144 k-points, 6 steps) and 91 s (40 atoms, 72 k-points, 5 steps) on 16 vCPUs.", "r²SCAN single point with band energies, 5 runs (20 atoms, 320 k-points, spin-polarised): from 18 s (bands at 10 k-points) to 99 s (bands at 248 k-points) on 16 vCPUs, summing to 3.0 min.", "Together these used 3.7 vCPU-hours."]}}